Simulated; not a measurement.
{"material": "ZrGa₂ on GaAs(001)", "family": "metallic compounds on III–V and II–VI semiconductors", "design": {"semiconductor": "GaAs", "face": "(001)", "contact": "ZrGa2"}, "name": "ZrGa₂ on GaAs(001)", "semiconductor": "GaAs", "semiconductor_face": "(001)", "contact": "ZrGa2", "contact_structure": "relaxed from COD 1522709", "contact_space_group": "Cmmm", "spin": "none, so any magnetic order is left out", "terminating_element": null, "segregated_element": null, "method": "Periodic cells of alternating semiconductor and contact, each with two interfaces and its own orientation of the contact, which takes the strain. The learned potential PET-MAD chose each cell's endings and arrangement. Our DFT code then relaxed all but the semiconductor's middle in r²SCAN (PAW, 480 eV). A barrier joins r²SCAN's Fermi level to the bulk's HSE06 band edges through the electrostatic potential in that middle, with spin–orbit coupling in the valence edge. It and the interface energy are means of the cell's two interfaces. The interface energy is against the bulk semiconductor and the strained contact, whose strain energy is the learned potential's, at the chemical potentials given, which are in the middle of any range that is left free, and against the pure element for any added atoms. That with no reservoir has each cell at the potentials that favour it least, of those that the two crystals allow. A relaxation has settled once its forces are under 0.12 eV/Å and the next step promises under 0.03 eV, or once they are under 0.35 eV/Å and two steps have gained under 0.03 eV.", "check_against_measurements": {"summary": "This method failed its comparison with measurements on such contacts. Against 47 published barriers of cleanly laid contacts on III–V crystals, nearly all pure metals and two on an antimony-covered face, it was 0.30 eV off (root mean square), and 0.19 eV too low on average. The difference between two contacts on one crystal was 0.22 eV off, which is worse than the 0.17 eV of predicting none, though the difference between two semiconductors under one metal did beat that. These compounds, the ordered alloys and interface energies are unchecked. So these values are this method's, and aren't known to be a real contact's.", "properties": {}}, "notes": ["with one cell, the barrier is that of the arrangement found, and another search could give a different one", "arsenic's chemical potential is against its layers as r²SCAN relaxed them, which lie much further apart than in grey arsenic", "every interface is clean and at 0 K; the search lets the outer 3 to 4 Å of each crystal mix, which for a reactive metal can take up most or all of the contact, as that may be only 11 Å thick", "the search is short and can miss the lowest arrangement, and the barriers have no image lowering or band bending", "the k-mesh is shifted to leave out the zone's centre, so states at a band's very edge aren't sampled; a negative barrier means that the Fermi level lies in the band, and its size is rough", "VASP supplied the band edges' small steps from the k-mesh to the true extrema, and the spin–orbit shift"], "electron_barrier_eV": 0.38, "hole_barrier_eV": 0.85, "hse06_band_gap_eV": 1.23, "interface_energy_J_per_m2": 0.41, "interface_energy_with_no_reservoir_J_per_m2": 1.31, "values_are": "means over the cells", "cells_without_a_result": 0, "barrier_standard_error_eV": 0.14, "barrier_standard_error_is": "from the 0.14 eV by which such a contact's cells usually scatter", "chemical_potentials_against_the_elements_eV": {"Ga": -0.45, "As": -0.45, "Zr": -0.95}, "cells": [{"contact_face": "(010)", "contact_strains_percent": [0.6, -2.9], "area_angstrom2": 64.3, "formula": "As36Ga72Zr26", "electron_barrier_eV": 0.38, "hole_barrier_eV": 0.85, "interface_energy_J_per_m2": 0.41, "k_mesh": [4, 4, 1], "largest_force_eV_per_angstrom": 0.027, "relaxation_settled": true, "thickest_mixed_layer_angstrom": 0.1, "contact_atoms": 66, "contact_atoms_over_3.6_angstrom_from_the_semiconductors": 48, "structure_from_the_learned_potential": {"lattice_angstrom": [[8.019, 0.0, 0.0], [0.0, 8.019, 0.0], [-4.007, -1.994, 42.877]], "species": ["Zr", "Zr", "Zr", "Zr", "Ga", "Ga", "Ga", "Ga", "Ga", "Ga", "Ga", "Ga", "Zr", "Zr", "Zr", "Zr", "As", "As", "As", "As", "Zr", "Ga", "Ga", "Ga", "Ga", "As", "As", "As", "As", "Ga", "Ga", "Ga", "Ga", "As", "As", "As", "As", "Ga", "Ga", "Ga", "Ga", "As", "As", "As", "As", "Ga", "Ga", "Ga", "Ga", "As", "As", "As", "As", "Ga", "Ga", "Ga", "Ga", "As", "As", "As", "As", "Ga", "Ga", "Ga", "Ga", "As", "As", "As", "As", "Ga", "Ga", "Ga", "Ga", "As", "As", "As", "As", "Ga", "Ga", "Ga", "Ga", "Zr", "As", "As", "As", "As", "Zr", "Zr", "Zr", "Zr", "Ga", "Ga", "Ga", "Ga", "Ga", "Ga", "Ga", "Ga", "Zr", "Zr", "Zr", "Zr", "Ga", "Ga", "Ga", "Ga", "Ga", "Ga", "Ga", "Ga", "Zr", "Zr", "Zr", "Zr", "Ga", "Ga", "Ga", "Ga", "Ga", "Ga", "Ga", "Ga", "Zr", "Zr", "Zr", "Zr", "Ga", "Ga", "Ga", "Ga", "Ga", "Ga", "Ga", "Ga"], "cartesian_positions_angstrom": [[6.011, 8.009, -16.237], [2.002, 4.003, -16.199], [2.003, 8.011, -16.174], [6.012, 4.004, -16.164], [8.013, 6.001, -15.747], [4.012, 6.001, -15.744], [8.012, 2.005, -15.747], [4.012, 2.005, -15.745], [6.015, 6.054, -13.98], [6.014, 1.953, -13.983], [2.004, 5.973, -13.983], [2.003, 2.033, -13.985], [3.934, 8.015, -13.549], [0.073, 8.013, -13.552], [8.018, 4.002, -13.417], [4.01, 4.002, -13.416], [0.029, 2.008, -11.499], [0.028, 6.001, -11.501], [3.987, 2.011, -11.498], [3.993, 6.002, -11.501], [6.021, 8.02, -11.364], [2.006, 1.966, -10.001], [2.009, 6.041, -10.006], [6.017, 5.774, -9.938], [6.015, 2.242, -9.936], [2.006, 4.005, -8.595], [6.016, 8.013, -8.565], [2.006, 8.012, -8.561], [6.014, 4.007, -8.366], [0.021, -0.002, -7.132], [3.99, -0.003, -7.133], [0.1, 4.008, -7.064], [3.909, 4.008, -7.062], [4.008, 6.026, -5.682], [4.008, 1.988, -5.682], [8.022, 6.026, -5.682], [8.022, 1.989, -5.682], [6.015, 2.005, -4.253], [6.015, 6.015, -4.253], [2.005, 2.005, -4.253], [2.005, 6.015, -4.253], [6.015, 4.01, -2.835], [6.015, 0.0, -2.835], [2.005, 4.01, -2.835], [2.005, 0.0, -2.835], [0.0, 0.0, -1.418], [0.0, 4.01, -1.418], [4.01, 0.0, -1.418], [4.01, 4.01, -1.418], [0.0, 2.005, 0.0], [0.0, 6.015, 0.0], [4.01, 2.005, 0.0], [4.01, 6.015, 0.0], [2.005, 6.015, 1.418], [2.005, 2.005, 1.418], [6.015, 6.015, 1.418], [6.015, 2.005, 1.418], [2.005, 0.0, 2.835], [2.005, 4.01, 2.835], [6.015, 0.0, 2.835], [6.015, 4.01, 2.835], [4.01, 4.01, 4.253], [4.01, 0.0, 4.253], [8.019, 4.01, 4.253], [8.019, 0.0, 4.253], [4.023, 6.012, 5.681], [4.024, 2.006, 5.681], [8.004, 6.012, 5.68], [8.004, 2.006, 5.681], [2.003, 5.916, 7.06], [2.004, 2.11, 7.059], [6.014, 5.998, 7.133], [6.014, 2.025, 7.134], [2.001, 0.003, 8.362], [6.013, 4.012, 8.557], [6.009, 8.02, 8.571], [2.005, 4.011, 8.591], [0.24, 0.006, 9.94], [3.758, 8.02, 9.944], [7.986, 4.013, 9.995], [4.041, 4.011, 9.999], [6.009, 8.017, 11.359], [0.005, 5.995, 11.486], [0.002, 2.03, 11.485], [3.993, 2.029, 11.49], [3.993, 5.992, 11.489], [1.996, 1.986, 13.435], [1.998, 6.03, 13.437], [6.007, 5.883, 13.55], [6.008, 2.134, 13.548], [4.085, 8.018, 13.967], [7.932, 8.017, 13.97], [3.947, 4.005, 14.03], [0.048, 4.007, 14.034], [2.002, 8.021, 15.709], [2.001, 4.01, 15.79], [6.009, 8.022, 15.79], [6.01, 4.011, 15.842], [3.985, 6.045, 16.223], [3.985, 1.974, 16.224], [0.016, 6.047, 16.223], [0.016, 1.972, 16.224], [6.012, 1.999, 18.162], [6.012, 6.035, 18.162], [2.002, 2.033, 18.176], [2.002, 6.001, 18.175], [0.021, 8.021, 18.188], [-0.022, 4.012, 18.154], [3.99, 8.021, 18.187], [4.029, 4.011, 18.154], [-0.005, 2.016, 20.117], [-0.005, 6.007, 20.117], [4.009, 2.016, 20.117], [4.01, 6.007, 20.117], [6.012, 8.023, 20.521], [6.013, 4.011, 20.531], [2.003, 8.023, 20.531], [2.003, 4.011, 20.529], [-0.002, 8.022, 22.389], [0.0, 4.011, 22.394], [4.01, 8.022, 22.389], [4.008, 4.011, 22.394], [6.013, 2.004, 22.799], [6.013, 6.019, 22.79], [2.003, 2.002, 22.802], [2.003, 6.02, 22.792], [4.006, 2.013, 24.751], [4.018, 6.024, 24.736], [0.004, 2.014, 24.751], [-0.008, 6.023, 24.736], [6.017, 8.02, 24.736], [6.016, 4.016, 24.732], [2.006, 8.026, 24.733], [2.007, 4.009, 24.727]]}, "structure_relaxed_in_r2scan": {"lattice_angstrom": [[8.019, 0.0, 0.0], [0.0, 8.019, 0.0], [-4.009, -1.998, 42.821]], "species": ["Zr", "Zr", "Zr", "Zr", "Ga", "Ga", "Ga", "Ga", "Ga", "Ga", "Ga", "Ga", "Zr", "Zr", "Zr", "Zr", "As", "As", "As", "As", "Zr", "Ga", "Ga", "Ga", "Ga", "As", "As", "As", "As", "Ga", "Ga", "Ga", "Ga", "As", "As", "As", "As", "Ga", "Ga", "Ga", "Ga", "As", "As", "As", "As", "Ga", "Ga", "Ga", "Ga", "As", "As", "As", "As", "Ga", "Ga", "Ga", "Ga", "As", "As", "As", "As", "Ga", "Ga", "Ga", "Ga", "As", "As", "As", "As", "Ga", "Ga", "Ga", "Ga", "As", "As", "As", "As", "Ga", "Ga", "Ga", "Ga", "Zr", "As", "As", "As", "As", "Zr", "Zr", "Zr", "Zr", "Ga", "Ga", "Ga", "Ga", "Ga", "Ga", "Ga", "Ga", "Zr", "Zr", "Zr", "Zr", "Ga", "Ga", "Ga", "Ga", "Ga", "Ga", "Ga", "Ga", "Zr", "Zr", "Zr", "Zr", "Ga", "Ga", "Ga", "Ga", "Ga", "Ga", "Ga", "Ga", "Zr", "Zr", "Zr", "Zr", "Ga", "Ga", "Ga", "Ga", "Ga", "Ga", "Ga", "Ga"], "cartesian_positions_angstrom": [[6.013, 8.015, -16.272], [2.004, 4.007, -16.252], [2.004, 8.015, -16.193], [6.013, 4.008, -16.267], [8.018, 5.999, -15.8], [4.009, 6.0, -15.8], [8.017, 2.013, -15.798], [4.01, 2.013, -15.798], [6.013, 6.027, -14.061], [6.014, 1.987, -14.059], [2.004, 5.974, -14.05], [2.004, 2.039, -14.049], [3.96, 8.016, -13.54], [0.047, 8.016, -13.541], [8.018, 4.008, -13.41], [4.009, 4.008, -13.409], [0.021, 2.002, -11.51], [0.017, 6.014, -11.51], [3.989, 2.002, -11.51], [3.992, 6.013, -11.51], [6.015, 8.02, -11.396], [2.005, 1.982, -10.022], [2.005, 6.037, -10.024], [6.015, 5.789, -9.91], [6.014, 2.231, -9.912], [2.005, 4.01, -8.59], [6.014, 8.02, -8.56], [2.005, 8.019, -8.567], [6.015, 4.009, -8.352], [0.014, -0.0, -7.145], [3.995, -0.0, -7.145], [0.095, 4.01, -7.062], [3.914, 4.01, -7.062], [4.004, 6.032, -5.679], [4.004, 1.988, -5.679], [8.025, 6.032, -5.679], [8.025, 1.988, -5.679], [6.015, 2.005, -4.253], [6.015, 6.015, -4.253], [2.005, 2.005, -4.253], [2.005, 6.015, -4.253], [6.015, 4.01, -2.835], [6.015, 0.0, -2.835], [2.005, 4.01, -2.835], [2.005, 0.0, -2.835], [0.0, 0.0, -1.418], [0.0, 4.01, -1.418], [4.01, 0.0, -1.418], [4.01, 4.01, -1.418], [0.0, 2.005, 0.0], [0.0, 6.015, 0.0], [4.01, 2.005, 0.0], [4.01, 6.015, 0.0], [2.005, 6.015, 1.418], [2.005, 2.005, 1.418], [6.015, 6.015, 1.418], [6.015, 2.005, 1.418], [2.005, 0.0, 2.835], [2.005, 4.01, 2.835], [6.015, 0.0, 2.835], [6.015, 4.01, 2.835], [4.01, 4.01, 4.253], [4.01, 0.0, 4.253], [8.019, 4.01, 4.253], [8.019, 0.0, 4.253], [4.024, 6.012, 5.677], [4.024, 2.007, 5.677], [8.004, 6.012, 5.677], [8.004, 2.007, 5.677], [2.004, 5.92, 7.064], [2.005, 2.1, 7.064], [6.014, 6.001, 7.139], [6.014, 2.02, 7.139], [2.005, 0.0, 8.368], [6.014, 4.01, 8.552], [6.014, 8.02, 8.564], [2.004, 4.011, 8.587], [0.208, 0.002, 9.917], [3.801, 8.02, 9.917], [7.992, 4.011, 10.014], [4.036, 4.011, 10.014], [6.014, 8.02, 11.472], [0.005, 5.993, 11.506], [0.005, 2.029, 11.507], [4.003, 2.028, 11.507], [4.003, 5.993, 11.506], [2.003, 1.986, 13.473], [2.003, 6.039, 13.472], [6.013, 5.923, 13.577], [6.013, 2.101, 13.579], [4.049, 8.022, 14.024], [7.978, 8.022, 14.025], [3.952, 4.012, 14.015], [0.055, 4.012, 14.015], [2.004, 8.02, 15.742], [2.004, 4.014, 15.78], [6.013, 8.021, 15.843], [6.013, 4.013, 15.798], [3.994, 6.031, 16.22], [3.993, 1.992, 16.219], [0.013, 6.031, 16.22], [0.014, 1.993, 16.219], [6.013, 1.988, 18.164], [6.014, 6.036, 18.165], [2.004, 2.018, 18.17], [2.004, 6.006, 18.168], [0.02, 8.022, 18.191], [-0.024, 4.012, 18.162], [3.988, 8.022, 18.191], [4.032, 4.012, 18.162], [-0.002, 2.016, 20.12], [-0.002, 6.008, 20.116], [4.01, 2.016, 20.12], [4.01, 6.008, 20.116], [6.014, 8.021, 20.437], [6.014, 4.012, 20.452], [2.004, 8.02, 20.436], [2.004, 4.015, 20.446], [-0.002, 8.02, 22.36], [0.002, 4.015, 22.364], [4.01, 8.02, 22.36], [4.006, 4.015, 22.364], [6.014, 2.006, 22.694], [6.014, 6.02, 22.691], [2.004, 2.003, 22.685], [2.004, 6.023, 22.689], [4.009, 2.007, 24.642], [4.018, 6.019, 24.648], [0.0, 2.007, 24.642], [-0.01, 6.019, 24.648], [6.014, 8.016, 24.634], [6.014, 4.02, 24.633], [2.005, 8.022, 24.619], [2.005, 4.013, 24.615]]}}], "notes_on_the_results": {"notes": ["the search could add or remove atoms at the chemical potentials given, as if from a reservoir, and the interface energy includes what that gained; had the two crystals been their only source, with pure elements left over, the same cells would give 1.31 J/m², or less if those elements reacted in turn", "the calculated gap is 0.2 to 0.4 eV narrower than the measured one"]}, "run_times": ["structure search with the learned potential PET-MAD, 2 runs (134 to 161 atoms): 462 to 640 s each on 16 vCPUs (AMD EPYC, Intel Xeon).", "r²SCAN relaxation in our DFT code (134 atoms): 420 s on 16 vCPUs (AMD EPYC).", "r²SCAN single point in our DFT code (134 atoms): 714 s on 60 vCPUs (Intel Xeon)."]}